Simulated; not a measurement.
{"formula": "ThGeI6", "space_group": "P-31m", "property": "effective masses", "method": {"name": "r²SCAN+rVV10 without spin–orbit coupling or phonons, as the bare bands' conductivity masses, averaged over each edge's carriers at 300 K", "program": "The DFT code and BoltzTraP2 26.3.1", "known_error": "We have no test on the bands of thorium, whose masses depend strongly on the functional."}, "notes": ["A carrier's mass is the harmonic mean over directions.", "The distance to the next band is the least at one k-point, among the states within 0.1 eV of the edge.", "In reality an actinide's 5f bands are much changed by spin–orbit coupling and by correlation, which are left out, so the figures for any edge that is made of them are only a rough guide.", "Coordinates of k are in the reciprocal axes of the conventional cell.", "The remaining notes are on the crystal's structure and ground state.", "The gap of a halide in r²SCAN+rVV10 is typically 25 to 35% too narrow, by our tests."], "structure": {"cell": {"a": 7.344, "c": 7.415}, "sites": [["Th", "1a", 0, 0, 0], ["Ge", "1b", 0, 0, 0.5], ["I", "6k", 0.3302, 0, 0.2554]], "relaxed_in": "r²SCAN+rVV10", "starting_structure": "a calculated one from the Alexandria database"}, "values": {"electron_mass_mₑ": 1.3, "electron_masses_by_direction_mₑ": {"in the ab plane": 1.7, "along c": 0.87}, "electron_density_of_states_mass_mₑ": 1.9, "effective_density_of_conduction_states_at_300_K_per_cm3": 6.4e+19, "conduction_bottom_at": "near k = (0.67, −0.33, 0.1)", "distance_to_the_next_conduction_band_eV": 0.29, "hole_mass_mₑ": 1.1, "hole_masses_by_direction_mₑ": {"in the ab plane": 2.6, "along c": 0.5}, "hole_density_of_states_mass_mₑ": 2.3, "effective_density_of_valence_states_at_300_K_per_cm3": 8.5e+19, "valence_top_at": "A", "distance_to_the_next_valence_band_eV": 0.61}, "ground_state": {"method": "r²SCAN+rVV10", "program": "dft", "energy_above_hull_meV_per_atom": 52, "magnetic_order": "none"}, "notes_on_the_results": {"notes": ["The remaining notes are on the crystal's structure and ground state.", "The crystal's relaxation began in space group C2/m with 8 atoms in the primitive cell, and ended within 0.03 Å of the higher symmetry of space group P-31m."]}, "run_times": {"this_property": ["r²SCAN+rVV10 single point with band energies, 5 runs (8 atoms, 3×3×3 k-mesh): from 13 s (bands at 48 k-points) to 29 s (bands at 320 k-points) on 16 vCPUs (Intel Xeon), summing to 97 s.", "r²SCAN+rVV10 single point with band energies (8 atoms, 3×3×3 k-mesh, bands at 2 k-points): 13 s on 4 vCPUs (Intel Xeon).", "BoltzTraP2, band interpolation and Boltzmann transport (8 atoms, 6 bands, 546 irreducible k-points): 4 s on 4 vCPUs (AMD EPYC).", "Together these used 27 vCPU-minutes."]}}